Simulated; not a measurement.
{"material": "Rh₂Ge on ZnO(0001)", "family": "contacts to zinc oxide and gallium oxide", "design": {"semiconductor": "ZnO", "face": "(0001)", "contact": "Rh2Ge"}, "name": "Rh₂Ge on ZnO(0001)", "semiconductor": "ZnO", "semiconductor_face": "(0001)", "contact": "Rh2Ge", "contact_structure": "Co₂Si type", "contact_space_group": "Pnma", "spin": "none, so any magnetic order is left out", "terminating_element": null, "segregated_element": null, "method": "Periodic cells of alternating semiconductor and contact, each with two interfaces and its own orientation of the contact, which takes the strain. The learned potential PET-MAD chose each cell's endings and arrangement. Our DFT code then relaxed all but the semiconductor's middle in r²SCAN (PAW, 480 eV). A barrier joins r²SCAN's Fermi level to the bulk's HSE06 band edges through the electrostatic potential in that middle, with spin–orbit coupling in the valence edge. It is the named face's, and the interface energy is the mean of that face's and the opposite one's. The interface energy is against the bulk semiconductor and the strained contact, whose strain energy is the learned potential's, at the chemical potentials given, which are in the middle of any range that is left free, and against the pure element for any added atoms. That with no reservoir has each cell at the potentials that favour it least, of those that the two crystals allow. A relaxation has settled once its forces are under 0.12 eV/Å and the next step promises under 0.03 eV, or once they are under 0.35 eV/Å and two steps have gained under 0.03 eV.", "check_against_measurements": {"summary": "This method failed its comparison with measurements on such contacts. Against published electron barriers of 28 contacts on ZnO and β-Ga₂O₃, it was 0.57 eV off (root mean square), and 0.28 eV too low on average. The difference between two contacts was 0.75 eV off, which is worse than the 0.25 eV of predicting none, as it makes barriers vary with the metal far more than measured ones do. Compounds and interface energies are unchecked. That comparison came before the search was made to favour stoichiometric faces, and a rerun of most of its cases was still worse than predicting none. The calculated gaps of ZnO and β-Ga₂O₃ are only 2.50 and 4.19 eV, against a measured 3.35 (as quoted in Allen's thesis, University of Canterbury, 2008) and 4.88 (as quoted by Mock et al., Physical Review B 96, 245205, 2017), so hole barriers are probably too low. So these values are this method's, and aren't known to be a real contact's.", "properties": {}}, "notes": ["with one cell, the barrier is that of the arrangement found, and another search could give a different one", "on this polar face the barrier is rough, as the potential's slope in the semiconductor's middle is followed in a straight line to the face", "every interface is clean and at 0 K; the search lets the outer 3 to 4 Å of each crystal mix, which for a reactive metal can take up most or all of the contact, as that may be only 11 Å thick", "the search is short and can miss the lowest arrangement, and the barriers have no image lowering or band bending", "the k-mesh is shifted to leave out the zone's centre, so states at a band's very edge aren't sampled; a negative barrier means that the Fermi level lies in the band, and its size is rough", "VASP supplied the band edges' small steps from the k-mesh to the true extrema, and the spin–orbit shift", "in choosing the cells, any more or less O than a stoichiometric face has was priced at whichever end of the semiconductor's range of chemical potentials favours it least", "the search could add or remove outer atoms, so the element that meets the contact needn't be the one that usually ends this face"], "electron_barrier_eV": 0.41, "hole_barrier_eV": 2.09, "hse06_band_gap_eV": 2.5, "interface_energy_J_per_m2": 1.38, "interface_energy_with_no_reservoir_J_per_m2": 1.64, "values_are": "means over the cells", "cells_without_a_result": 0, "barrier_standard_error_eV": 0.27, "barrier_standard_error_is": "from the 0.27 eV by which such a contact's cells usually scatter", "chemical_potentials_against_the_elements_eV": {"Zn": -1.64, "O": -1.64, "Rh": -0.35, "Ge": -0.7}, "cells": [{"contact_face": "(100)", "contact_strains_percent": [6.9, -2.1], "area_angstrom2": 63.6, "formula": "Ge21O63Rh36Zn63", "electron_barrier_eV": 0.41, "hole_barrier_eV": 2.09, "interface_energy_J_per_m2": 1.38, "rough_electron_barrier_at_the_opposite_face_eV": 0.14, "k_mesh": [4, 4, 1], "largest_force_eV_per_angstrom": 0.112, "relaxation_settled": true, "thickest_mixed_layer_angstrom": 0.0, "contact_atoms": 57, "contact_atoms_over_3.6_angstrom_from_the_semiconductors": 38, "structure_from_the_learned_potential": {"lattice_angstrom": [[-1.619, 8.415, 0.0], [-6.478, -5.61, 0.0], [2.207, 0.74, 36.787]], "species": ["Ge", "Ge", "Rh", "Rh", "Rh", "Rh", "Rh", "Rh", "Rh", "Ge", "Rh", "Rh", "Ge", "Ge", "Rh", "Ge", "Ge", "O", "O", "O", "O", "O", "O", "Zn", "O", "Zn", "Zn", "Zn", "Zn", "Zn", "Zn", "O", "O", "O", "O", "O", "O", "O", "Zn", "Zn", "Zn", "Zn", "Zn", "Zn", "Zn", "O", "O", "O", "O", "O", "O", "O", "Zn", "Zn", "Zn", "Zn", "Zn", "Zn", "Zn", "O", "O", "O", "O", "O", "O", "O", "Zn", "Zn", "Zn", "Zn", "Zn", "Zn", "Zn", "O", "O", "O", "O", "O", "O", "O", "Zn", "Zn", "Zn", "Zn", "Zn", "Zn", "Zn", "O", "O", "O", "O", "O", "O", "O", "Zn", "Zn", "Zn", "Zn", "Zn", "Zn", "Zn", "O", "O", "O", "O", "O", "O", "O", "Zn", "Zn", "Zn", "Zn", "Zn", "Zn", "Zn", "O", "O", "O", "O", "O", "O", "O", "Zn", "Zn", "Zn", "Zn", "Zn", "Zn", "Zn", "O", "O", "O", "O", "O", "O", "O", "Zn", "Zn", "Zn", "Zn", "Zn", "Zn", "Zn", "Rh", "Rh", "Ge", "Ge", "Ge", "Ge", "Rh", "Rh", "Rh", "Rh", "Rh", "Rh", "Rh", "Ge", "Rh", "Ge", "Ge", "Ge", "Rh", "Rh", "Rh", "Rh", "Rh", "Rh", "Rh", "Rh", "Ge", "Ge", "Ge", "Ge", "Rh", "Rh", "Rh", "Rh", "Rh", "Rh", "Rh", "Rh", "Ge", "Ge"], "cartesian_positions_angstrom": [[-1.648, 1.816, -15.492], [-2.505, 6.109, -15.409], [-6.397, 0.964, -15.39], [-5.812, -3.133, -15.355], [-0.174, -0.066, -14.549], [-4.824, 5.384, -14.362], [-3.784, 1.455, -14.384], [-1.128, 4.377, -14.226], [-4.9, -0.941, -13.75], [-3.324, 3.676, -13.383], [-5.828, 2.886, -13.066], [-1.257, 1.937, -12.928], [-5.23, -3.158, -12.775], [-6.61, 0.503, -12.738], [-2.715, 6.364, -12.821], [-2.79, -0.193, -12.735], [-0.008, 0.004, -12.162], [-4.902, -2.838, -10.833], [-6.471, 0.063, -10.812], [-3.198, -0.014, -10.816], [-1.595, 2.764, -10.827], [-3.224, 5.64, -10.774], [-4.911, 2.81, -10.85], [-4.858, -0.943, -10.238], [-8.072, 2.822, -10.323], [-1.639, 4.633, -10.246], [-4.827, 4.657, -10.239], [-3.266, 1.926, -10.257], [-1.689, -1.018, -9.964], [-6.331, 1.862, -9.951], [-6.523, -3.61, -9.956], [-4.856, -0.936, -8.256], [-1.616, 4.661, -8.24], [-4.85, 4.68, -8.234], [-3.25, 1.879, -8.247], [-1.644, -0.934, -8.044], [-6.467, -3.709, -8.039], [-6.456, 1.848, -8.036], [-4.824, 2.835, -7.505], [-3.226, 5.57, -7.518], [-3.285, 0.039, -7.521], [-6.484, -0.061, -7.516], [-4.803, -2.781, -7.511], [-1.665, 2.816, -7.511], [-1.617, 8.417, -7.472], [-4.845, -2.795, -5.547], [-6.478, -0.014, -5.551], [-3.252, 0.01, -5.555], [-4.851, 2.812, -5.543], [-0.0, 0.002, -5.506], [-1.629, 2.81, -5.546], [-3.237, 5.603, -5.551], [-6.475, -3.729, -4.905], [-1.622, 4.675, -4.892], [-4.858, -0.933, -4.89], [-6.472, 1.862, -4.905], [-1.631, -0.936, -4.907], [-3.239, 1.87, -4.89], [-4.855, 4.677, -4.891], [-6.478, -3.74, -2.929], [-1.619, 4.675, -2.929], [-4.858, -0.935, -2.929], [-6.478, 1.87, -2.929], [-1.619, -0.935, -2.929], [-3.239, 1.87, -2.929], [-4.858, 4.675, -2.929], [-4.858, -2.805, -2.296], [-6.478, 0.0, -2.296], [-3.239, 0.0, -2.296], [-4.858, 2.805, -2.296], [0.0, 0.0, -2.296], [-1.619, 2.805, -2.296], [-3.239, 5.61, -2.296], [-4.858, -2.805, -0.316], [-6.478, 0.0, -0.316], [-3.239, 0.0, -0.316], [-4.858, 2.805, -0.316], [0.0, 0.0, -0.316], [-1.619, 2.805, -0.316], [-3.239, 5.61, -0.316], [-6.478, -3.74, 0.316], [-1.619, 4.675, 0.316], [-4.858, -0.935, 0.316], [-6.478, 1.87, 0.316], [-1.619, -0.935, 0.316], [-3.239, 1.87, 0.316], [-4.858, 4.675, 0.316], [-6.478, -3.74, 2.296], [-1.619, 4.675, 2.296], [-4.858, -0.935, 2.296], [-6.478, 1.87, 2.296], [-1.619, -0.935, 2.296], [-3.239, 1.87, 2.296], [-4.858, 4.675, 2.296], [-4.858, -2.805, 2.929], [-6.478, 0.0, 2.929], [-3.239, 0.0, 2.929], [-4.858, 2.805, 2.929], [0.0, 0.0, 2.929], [-1.619, 2.805, 2.929], [-3.239, 5.61, 2.929], [-4.856, -2.803, 4.913], [-6.479, -0.003, 4.91], [-3.243, 0.001, 4.912], [-4.864, 2.802, 4.91], [0.004, 0.0, 4.912], [-1.617, 2.805, 4.912], [-3.238, 5.607, 4.918], [-6.476, -3.741, 5.527], [-1.614, 4.672, 5.535], [-4.863, -0.935, 5.529], [-6.479, 1.861, 5.535], [-1.619, -0.93, 5.515], [-3.241, 1.874, 5.518], [-4.862, 4.667, 5.526], [-3.245, 1.882, 7.502], [-6.469, -3.74, 7.516], [-6.48, 1.843, 7.524], [-4.861, -0.935, 7.517], [-1.622, -0.913, 7.505], [-4.864, 4.656, 7.518], [-1.609, 4.668, 7.527], [-3.243, 5.62, 8.061], [-1.622, 2.789, 8.121], [-3.248, 0.017, 8.1], [-4.854, -2.802, 8.119], [-6.472, -0.014, 8.17], [-8.084, 2.804, 8.12], [-4.869, 2.783, 8.139], [-3.253, 5.668, 10.046], [-1.619, 2.77, 10.107], [-8.067, 2.814, 10.1], [-4.826, -2.787, 10.115], [-4.903, 2.759, 10.128], [-3.274, 0.052, 10.09], [-6.48, -0.061, 10.175], [-1.71, 4.658, 10.711], [-4.84, 4.642, 10.713], [-1.633, -0.902, 10.71], [-4.826, -0.94, 10.825], [-6.447, -3.702, 10.787], [-6.502, 1.818, 10.864], [-3.232, 1.906, 10.868], [-2.881, -0.177, 12.902], [-3.443, 4.008, 12.83], [-0.456, 0.27, 12.936], [-1.011, 4.478, 13.186], [-3.565, -2.566, 13.157], [-4.472, 1.7, 13.28], [-5.995, -3.09, 13.349], [-6.922, 1.285, 13.431], [-2.954, 6.327, 14.274], [-2.08, 2.144, 14.281], [-5.122, -0.645, 14.462], [-5.733, 3.609, 14.388], [-0.229, 0.303, 15.348], [-2.695, -0.177, 15.469], [-1.206, 4.524, 15.636], [-3.574, 4.039, 15.405], [-6.687, 1.246, 15.936], [-5.907, -2.924, 15.862], [-4.257, 1.677, 16.042], [-3.502, -2.466, 16.05], [-1.588, 2.101, 16.956], [-2.482, 6.579, 16.984], [-6.239, 3.522, 17.106], [-5.456, -0.661, 17.203], [-3.489, 4.028, 17.818], [-2.843, -0.179, 18.019], [-1.172, 4.516, 18.314], [-0.347, 0.316, 18.232], [-4.414, 1.738, 18.566], [-3.584, -2.552, 18.526], [-6.852, 1.239, 18.861], [-5.994, -2.945, 18.82], [-2.169, 2.164, 19.613], [-3.048, 6.225, 19.649], [-5.53, 3.669, 19.707], [-4.925, -0.513, 19.849], [-1.019, 4.476, 20.775], [-0.213, 0.251, 20.664], [-3.502, 4.083, 21.161], [-2.616, -0.164, 20.636]]}, "structure_relaxed_in_r2scan": {"lattice_angstrom": [[-1.619, 8.415, 0.0], [-6.478, -5.61, 0.0], [2.193, 0.716, 36.769]], "species": ["Ge", "Ge", "Rh", "Rh", "Rh", "Rh", "Rh", "Rh", "Rh", "Ge", "Rh", "Rh", "Ge", "Ge", "Rh", "Ge", "Ge", "O", "O", "O", "O", "O", "O", "Zn", "O", "Zn", "Zn", "Zn", "Zn", "Zn", "Zn", "O", "O", "O", "O", "O", "O", "O", "Zn", "Zn", "Zn", "Zn", "Zn", "Zn", "Zn", "O", "O", "O", "O", "O", "O", "O", "Zn", "Zn", "Zn", "Zn", "Zn", "Zn", "Zn", "O", "O", "O", "O", "O", "O", "O", "Zn", "Zn", "Zn", "Zn", "Zn", "Zn", "Zn", "O", "O", "O", "O", "O", "O", "O", "Zn", "Zn", "Zn", "Zn", "Zn", "Zn", "Zn", "O", "O", "O", "O", "O", "O", "O", "Zn", "Zn", "Zn", "Zn", "Zn", "Zn", "Zn", "O", "O", "O", "O", "O", "O", "O", "Zn", "Zn", "Zn", "Zn", "Zn", "Zn", "Zn", "O", "O", "O", "O", "O", "O", "O", "Zn", "Zn", "Zn", "Zn", "Zn", "Zn", "Zn", "O", "O", "O", "O", "O", "O", "O", "Zn", "Zn", "Zn", "Zn", "Zn", "Zn", "Zn", "Rh", "Rh", "Ge", "Ge", "Ge", "Ge", "Rh", "Rh", "Rh", "Rh", "Rh", "Rh", "Rh", "Ge", "Rh", "Ge", "Ge", "Ge", "Rh", "Rh", "Rh", "Rh", "Rh", "Rh", "Rh", "Rh", "Ge", "Ge", "Ge", "Ge", "Rh", "Rh", "Rh", "Rh", "Rh", "Rh", "Rh", "Rh", "Ge", "Ge"], "cartesian_positions_angstrom": [[-1.651, 1.827, -15.472], [-2.538, 6.112, -15.382], [-6.39, 0.992, -15.384], [-5.8, -3.129, -15.351], [-0.218, -0.076, -14.584], [-4.827, 5.339, -14.363], [-3.807, 1.477, -14.378], [-1.103, 4.379, -14.283], [-4.886, -0.933, -13.723], [-3.28, 3.687, -13.378], [-5.876, 2.89, -13.105], [-1.28, 1.923, -12.95], [-5.24, -3.146, -12.779], [-6.626, 0.479, -12.742], [-2.724, 6.346, -12.825], [-2.793, -0.161, -12.716], [-0.032, -0.014, -12.208], [-4.91, -2.852, -10.843], [-6.478, 0.071, -10.813], [-3.191, -0.016, -10.798], [-1.592, 2.769, -10.761], [-3.229, 5.646, -10.708], [-4.903, 2.806, -10.811], [-4.863, -0.946, -10.277], [-8.077, 2.821, -10.358], [-1.638, 4.641, -10.239], [-4.832, 4.654, -10.243], [-3.263, 1.927, -10.251], [-1.68, -1.002, -9.947], [-6.345, 1.869, -9.958], [-6.516, -3.627, -9.952], [-4.858, -0.938, -8.267], [-1.612, 4.665, -8.208], [-4.858, 4.682, -8.21], [-3.252, 1.873, -8.216], [-1.643, -0.929, -8.017], [-6.466, -3.714, -8.02], [-6.461, 1.849, -8.026], [-4.827, 2.836, -7.515], [-3.23, 5.57, -7.528], [-3.293, 0.033, -7.525], [-6.476, -0.058, -7.524], [-4.808, -2.775, -7.516], [-1.663, 2.816, -7.52], [-1.614, 8.417, -7.465], [-4.845, -2.794, -5.539], [-6.476, -0.016, -5.544], [-3.255, 0.008, -5.545], [-4.851, 2.812, -5.536], [0.0, 0.001, -5.49], [-1.629, 2.808, -5.538], [-3.237, 5.601, -5.543], [-6.475, -3.727, -4.916], [-1.622, 4.675, -4.904], [-4.858, -0.933, -4.898], [-6.469, 1.861, -4.916], [-1.633, -0.938, -4.919], [-3.239, 1.871, -4.902], [-4.855, 4.676, -4.902], [-6.478, -3.74, -2.929], [-1.619, 4.675, -2.929], [-4.858, -0.935, -2.929], [-6.478, 1.87, -2.929], [-1.619, -0.935, -2.929], [-3.239, 1.87, -2.929], [-4.858, 4.675, -2.929], [-4.858, -2.805, -2.296], [-6.478, 0.0, -2.296], [-3.239, 0.0, -2.296], [-4.858, 2.805, -2.296], [0.0, 0.0, -2.296], [-1.619, 2.805, -2.296], [-3.239, 5.61, -2.296], [-4.858, -2.805, -0.316], [-6.478, 0.0, -0.316], [-3.239, 0.0, -0.316], [-4.858, 2.805, -0.316], [0.0, 0.0, -0.316], [-1.619, 2.805, -0.316], [-3.239, 5.61, -0.316], [-6.478, -3.74, 0.316], [-1.619, 4.675, 0.316], [-4.858, -0.935, 0.316], [-6.478, 1.87, 0.316], [-1.619, -0.935, 0.316], [-3.239, 1.87, 0.316], [-4.858, 4.675, 0.316], [-6.478, -3.74, 2.296], [-1.619, 4.675, 2.296], [-4.858, -0.935, 2.296], [-6.478, 1.87, 2.296], [-1.619, -0.935, 2.296], [-3.239, 1.87, 2.296], [-4.858, 4.675, 2.296], [-4.858, -2.805, 2.929], [-6.478, 0.0, 2.929], [-3.239, 0.0, 2.929], [-4.858, 2.805, 2.929], [0.0, 0.0, 2.929], [-1.619, 2.805, 2.929], [-3.239, 5.61, 2.929], [-4.857, -2.803, 4.902], [-6.48, -0.002, 4.9], [-3.244, 0.002, 4.902], [-4.868, 2.802, 4.9], [0.006, 0.0, 4.902], [-1.616, 2.805, 4.901], [-3.238, 5.607, 4.909], [-6.475, -3.74, 5.538], [-1.613, 4.672, 5.545], [-4.865, -0.934, 5.539], [-6.479, 1.861, 5.549], [-1.618, -0.928, 5.522], [-3.243, 1.877, 5.524], [-4.863, 4.668, 5.536], [-3.25, 1.892, 7.489], [-6.469, -3.739, 7.509], [-6.484, 1.842, 7.52], [-4.869, -0.934, 7.51], [-1.62, -0.905, 7.494], [-4.867, 4.658, 7.51], [-1.61, 4.67, 7.519], [-3.243, 5.626, 8.075], [-1.623, 2.789, 8.144], [-3.252, 0.024, 8.109], [-4.855, -2.8, 8.149], [-6.476, -0.012, 8.207], [-8.083, 2.809, 8.154], [-4.874, 2.785, 8.169], [-3.251, 5.691, 10.039], [-1.622, 2.772, 10.11], [-8.065, 2.826, 10.122], [-4.821, -2.786, 10.127], [-4.916, 2.769, 10.138], [-3.29, 0.076, 10.072], [-6.492, -0.062, 10.194], [-1.735, 4.663, 10.746], [-4.829, 4.653, 10.738], [-1.653, -0.874, 10.716], [-4.82, -0.929, 10.839], [-6.448, -3.686, 10.837], [-6.505, 1.822, 10.915], [-3.235, 1.919, 10.898], [-2.853, -0.193, 12.928], [-3.445, 4.002, 12.832], [-0.44, 0.272, 12.983], [-1.02, 4.472, 13.183], [-3.567, -2.571, 13.209], [-4.473, 1.692, 13.322], [-6.016, -3.085, 13.37], [-6.925, 1.266, 13.472], [-2.958, 6.312, 14.268], [-2.097, 2.134, 14.26], [-5.104, -0.678, 14.402], [-5.73, 3.623, 14.378], [-0.254, 0.29, 15.378], [-2.712, -0.178, 15.462], [-1.189, 4.525, 15.604], [-3.572, 4.045, 15.392], [-6.692, 1.259, 15.969], [-5.897, -2.945, 15.892], [-4.267, 1.684, 16.028], [-3.504, -2.461, 16.068], [-1.579, 2.123, 16.931], [-2.464, 6.55, 16.984], [-6.249, 3.517, 17.103], [-5.446, -0.654, 17.157], [-3.472, 4.028, 17.786], [-2.817, -0.178, 18.004], [-1.155, 4.516, 18.291], [-0.341, 0.311, 18.2], [-4.408, 1.719, 18.56], [-3.577, -2.529, 18.537], [-6.852, 1.24, 18.873], [-5.987, -2.957, 18.812], [-2.178, 2.158, 19.58], [-3.045, 6.223, 19.637], [-5.478, 3.686, 19.679], [-4.913, -0.529, 19.783], [-1.016, 4.447, 20.747], [-0.261, 0.251, 20.616], [-3.489, 4.069, 21.146], [-2.655, -0.17, 20.64]]}}], "notes_on_the_results": {"notes": ["the search could add or remove atoms at the chemical potentials given, as if from a reservoir, and the interface energy includes what that gained; had the two crystals been their only source, with pure elements left over, the same cells would give 1.64 J/m², or less if those elements reacted in turn"]}, "run_times": ["structure search with the learned potential PET-MAD (183 atoms): 744 s on 16 vCPUs (AMD EPYC).", "r²SCAN relaxation in our DFT code (183 atoms): 148 s on 16 vCPUs (AMD EPYC).", "r²SCAN single point in our DFT code (183 atoms): 1,047 s on 16 vCPUs (AMD EPYC)."]}